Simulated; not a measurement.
{"step": "RhCp(CO)2* → Rh(CO)2* + (Cp)*", "covered_by": "NH*, 9 in the cell, or 5.7 a nm²", "abbreviations": {"Cp": "cyclopentadienyl, C5H5"}, "face": "Rh(111)", "about": "Part of a network of reactions for the thermal atomic layer deposition of Rh on itself. The slab was cut from the crystal at rev-vdW-DF2's lattice (a = 3.811 Å), and is 6.6 Å thick, with its lowest 50% of atoms held. In rev-vdW-DF2's tests of this slab with Cl, CO and an adatom, a finer k-mesh than the energies' moved an energy of adsorption by up to 0.01 eV (0.6%), a wider cell (where the site was the same) by 0.04 eV (2.1%), and more held layers by 0.06 eV (3.0%), where the percentages are of those energies' mean size. The clean slab has no moment in rev-vdW-DF2, but r²SCAN+rVV10 has a magnetic state that is 3 meV an atom lower, which isn't used.", "method": "Plane-wave PAW DFT in our DFT code. rev-vdW-DF2 made the structures and vibrations, from starts that learned potentials proposed, and r²SCAN+rVV10, optB88-vdW and RPBE are single points on those structures. optB88-vdW is close kin to rev-vdW-DF2, so their agreement shows little. RPBE has no dispersion, so it binds large fragments too weakly, to the slab and to each other. A star marks what is adsorbed. Energies are electronic, with no zero-point energy unless they say so. PET-MAD ran with D3 dispersion. The slab is Rh100, with its lowest 50 atoms held, in a cell of 1.57 nm² by 25 Å, with a dipole correction. Its k-mesh is 2×2 shifted for structures and 3×3 for energies, which are extrapolated from a Gaussian smearing of 0.2 eV. Each energy had a search for lower electronic states. rev-vdW-DF2's also tested for a magnet, and the other methods have spin only where it found one. In a bond or a structure the slab's atoms are marked (s) and the layer's (l), and z is from the slab's highest atom under the layer alone. Atoms count as bonded within 1.22 times the sum of their covalent radii plus 0.1 Å, and hollows of different stacking aren't told apart. Wavenumbers are with the slab held still, so by the reduced mass the stretch of a bond to one of its atoms is too low, by up to about half where that atom is much the lighter. The layer is held still too, so the stretch of a heavy atom's bond to one of its light atoms can be several times too low. The layer's copies are spectators, and whatever the equation names is added to them. Every structure has that same count, which stay whole on the slab but are arranged anew, and its energy is taken against the layer alone, as its own search arranged it, which needn't be the lowest way. What is added can squeeze the spectators into the rest of a small cell, which can cost more than on a wide face at this coverage. Only a metal atom that is added, bare or in a complex, may bond to spectators, and not if one of its ligands is their like. Any other bond to one counts as another species, and so as another step. Whether such a layer would form, or last at a process's temperature, isn't tested here. Each reactant and product is at its lowest found, in a cell of its own with the whole layer. But RhCp(CO)2* was sought by landing the free molecule, so a lower form may lie behind a barrier. A path may pass through such a form, and the values still count from the given one.", "the_layer_alone_in_rev-vdW-DF2": {"copies_by_their_bonds": {"N to 3 Rh": 9}}, "search": "The learned potential PET-MAD began 32 scans, tried tops in 80 further arrangements of the spectators, and refined the lowest. DFT tried 3 of its lowest paths, and a lower one may exist. Moves between sites, of the spectators too, are taken to be faster than the step.", "known_errors": ["Against 15 barriers of small molecules on Ru, Rh, Ir and NiAl, derived from measurements (three are those of functionals that match molecular beams, one of them RPBE), the mean absolute error was 0.41 eV (46% of the mean size) in rev-vdW-DF2, 0.50 (55%) in r²SCAN+rVV10, 0.35 (39%) in optB88-vdW and 0.16 (18%) in RPBE. On average rev-vdW-DF2 put the 7 from the gas 0.56 eV (77%) too low, the 5 splittings on the surface 0.29 eV (31%) too low and the 3 recombinations 0.28 eV (22%) too high. In rev-vdW-DF2, 29 differences between them of over 0.2 eV (0.87 on average) were 58% off, and 86% had the right sign. So rev-vdW-DF2 missed our pass mark (0.2 eV and 25%, with differences under 50% off and 85% right in sign). RPBE met it. Trends between faces are barely tested. No measured case had a halogen, a precursor or a large ligand, or was on Mo or a silicide.", "In all 26 whole reactions that were checked against tabulated enthalpies (of metal halides, carbonyls and RuO₄), all four methods put the way from the gaseous precursor to the film too far uphill, by a mean 1.6 to 1.9 eV a molecule (47% to 57% of the mean size). Their spread doesn't show this error, and how it's shared among the steps is unknown.", "That check is of clean faces. Among spectators only two values were checked, water's binding among O on Ru and CO's barrier to burning among O on Rh (with 0.44 of a layer, against the measured 0.5), and the mean absolute error was 0.18 eV (20% of the mean size) in rev-vdW-DF2, 0.33 (37%) in r²SCAN+rVV10, 0.18 (21%) in optB88-vdW and 0.27 (30%) in RPBE. These are too few for a pass.", "A lower arrangement may exist. A fragment that is no step's reactant has seldom had such a start.", "Of 161 random states and tops on covered faces, a search twice as long from another seed found one lower by over 0.1 eV for 29 (18%), by 1.12 eV at most, and only a higher one for 25. It found one for 1 of the 2 that had none.", "In 14 random cases with no spin in the narrower cells, VASP's r²SCAN+rVV10 gave the saddles' heights over their two ends within 0.008 eV of this program's on average (1.0% of their mean size), and 0.04 eV at worst."], "outcome": "The top is a saddle that was converged on DFT's forces, with a negative curvature along its mode. DFT relaxations from its two sides gave the structures before and after it. Those could stop at 0.05 eV/Å, so either may be a shelf and no true minimum. It's the highest point of a path of several stages, not all of which DFT followed. The reactants are still whole on both sides of this saddle, so it only changes how they're bound. A further search went on from there towards the products, and its top lies 0.05 eV lower in rev-vdW-DF2.", "top_above_the_reactants_eV": {"covered": {"rev-vdW-DF2": 1.05, "r²SCAN+rVV10": 0.99, "optB88-vdW": 0.99, "RPBE": 1.17, "range": "0.18 eV, 17% of their mean size (0.06 eV without RPBE)"}, "clean": {"rev-vdW-DF2": 0.44, "r²SCAN+rVV10": 0.42, "optB88-vdW": 0.44, "RPBE": 0.63}}, "top_above_the_free_molecule_eV": {"covered": {"rev-vdW-DF2": -1.4, "r²SCAN+rVV10": -1.94, "optB88-vdW": -1.5, "RPBE": 0.7, "range": "2.64 eV, 191% of their mean size (0.54 eV without RPBE)", "signs": "differ, but only by RPBE's"}, "clean": {"rev-vdW-DF2": -2.74, "r²SCAN+rVV10": -3.22, "optB88-vdW": -2.74, "RPBE": -0.79}}, "rise_of_the_top_from_the_clean_face_eV": {"rev-vdW-DF2": 1.33, "r²SCAN+rVV10": 1.28, "optB88-vdW": 1.25, "RPBE": 1.49, "range": "0.24 eV, 18% of their mean size (0.08 eV without RPBE)", "signs": "agree"}, "entrance": "PET-MAD pressed the molecule through the layer onto the slab and lifted it off in several ways, and DFT relaxed only the highest point of the lowest one or two, with the height of its centre held and springs that keep its bonds from stretching far, which can raise it. A point whose layer then moved by over 0.8 Å is passed over, so the easiest way in may be lower. It lay 3.0 Å from the slab, and at -0.51 eV against the free molecule in rev-vdW-DF2. So no clear barrier over the gas was seen, but the potential may hide one further in.", "rates": {"about": "By transition-state theory, at kT/h over the highest in free energy of the top and the two sides, with no tunnelling, diffusion or count of equivalent paths. Where two fragments meet, a constant is per site, and is to be multiplied by both coverages. The adsorbate's atoms vibrate harmonically on a rigid slab, with imaginary modes and those under 50 cm⁻¹ raised to that, which understates the entropy of what is loosely bound. They leave out the layer's own vibrations and the entropy of its arrangements. The products apart have no energy here, so no rise to them is counted.", "°C": [200, 300, 400], "forward": {"rev-vdW-DF2_zero_point_change_to_the_top_eV": -0.06, "rev-vdW-DF2_prefactor_over_the_top_at_300_°C_per_s": "4.6e+12", "log10_rate_constant_per_s": {"rev-vdW-DF2": [2.1, 3.9, 5.3], "r²SCAN+rVV10": [2.7, 4.4, 5.7], "optB88-vdW": [2.6, 4.4, 5.7], "RPBE": [0.7, 2.8, 4.3], "range": [2.0, 1.6, 1.4], "range_without_RPBE": [0.6, 0.5, 0.4]}}, "from_the_gas": {"about": "Of an ideal gas that is trapped at every collision, and then either leaves or takes this step, on 15 sites a nm². It assumes a free way to where the path begins, which may be a ready hole in the layer, so the real chance may be orders of magnitude lower.", "collisions_per_site_and_s_at_10_Pa": [5400.0, 4900.0, 4500.0], "log10_chance_per_collision_if_the_way_in_is_free": {"rev-vdW-DF2": [0.0, 0.0, 0.0], "r²SCAN+rVV10": [0.0, 0.0, 0.0], "optB88-vdW": [0.0, 0.0, 0.0], "RPBE": [-13.0, -11.7, -10.7], "range": [13.0, 11.7, 10.7], "range_without_RPBE": [0.0, 0.0, 0.0]}}}, "in_rev-vdW-DF2": {"apart": {"RhCp(CO)2*": "Rh to 3 Rh; C to 1 Rh (×2)"}, "along_the_path": {"before": {"eV_against_the_top_on_the_structures_mesh": -0.44, "parting_Rh1–C8_Å": 2.28, "bonded": "Rh to 3 Rh; C to 1 Rh (×2)"}, "top": {"eV_against_the_top_on_the_structures_mesh": 0.0, "parting_Rh1–C8_Å": 2.23, "bonded": "Rh to 3 Rh; C to 1 Rh (×2)"}, "after": {"eV_against_the_top_on_the_structures_mesh": -0.47, "parting_Rh1–C8_Å": 2.2, "bonded": "Rh to 3 Rh; C to 1 Rh (×5)"}}, "at_the_top": {"bonds_to_the_slab_Å": {"Rh1–Rh(s)": [2.57, 2.71, 2.82], "C12–Rh(s)": [1.97], "C14–Rh(s)": [1.97]}, "own_bonds_Å": {"C2–C4": 1.42, "C4–C6": 1.42, "Rh1–C8": 2.23, "C6–C8": 1.44, "Rh1–C10": 2.24, "C2–C10": 1.43, "C8–C10": 1.44, "Rh1–C12": 2.0, "C12–O13": 1.19, "Rh1–C14": 2.0, "C14–O15": 1.19}, "bader_charge_e": -0.49, "bader_charges_e": {"Rh1": 0.38, "C2": -0.06, "C4": -0.09, "C6": -0.07, "C8": -0.12, "C10": -0.12, "C12": 0.81, "O13": -1.13, "C14": 0.82, "O15": -1.12}, "work_function_eV": {"the_layer_alone": 3.68, "with_it": 3.98}, "wavenumbers_cm-1": "71i 48 64 69 86 90 99 111 153 177 228 231 327 388 402 424 439 477 503 573 577 695 734 751 795 798 824 838 970 983 1012 1032 1083 1228 1294 1301 1376 1396 1738 1756 2951 3089 3114 3123 3133", "to_the_nearest_spectators_Å": ["C14–N(l) 3.09", "C12–N(l) 3.16", "H3–H(l) 3.23"], "structure_Å": "Rh1 0.00 0.00 2.04; C2 -1.00 2.37 3.13; H3 -0.50 3.33 3.08; C4 -2.26 2.08 2.52; H5 -2.94 2.82 2.08; C6 -2.58 0.73 2.81; H7 -3.49 0.21 2.52; C8 -1.54 0.18 3.64; H9 -1.62 -0.75 4.20; C10 -0.56 1.21 3.84; H11 0.26 1.19 4.56; C12 1.96 0.35 1.92; O13 2.78 0.48 2.78; C14 0.28 -1.98 2.00; O15 0.36 -2.75 2.90; Rh(s) -1.08 0.40 -0.25; Rh(s) 0.33 -1.94 0.03; Rh(s) 1.72 0.36 -0.03; N(l) -2.31 -3.42 1.11; N(l) 1.65 3.38 1.11; H(l) -1.32 6.33 2.22"}}, "notes": ["On the clean face, the reactants are still whole on both sides of the saddle, so it only changes how they're bound. ", "The two faces' tops are bound in unlike ways, so their difference includes a change of path."], "doubts": ["Some of these results are doubtful; see the notes after them."], "notes_on_the_results": {"doubts": ["On PET-MAD 7 of 64 starts of RhCp(CO)2* on the clean face broke up, so it may split as it lands. Its state is only the lowest that stayed whole."]}, "run_times": ["a search for a fragment's layers with the learned potential PET-MAD (162 atoms): 2,649 s on 16 vCPUs (AMD EPYC).", "anneals by molecular dynamics, and relaxations with a learned potential, and not DFT (118 atoms): 111 s on one shared H100.", "relaxations with a learned potential, and not DFT (118 atoms): 1 s on one shared H100.", "rev-vdW-DF2 relaxation of a slab in our DFT code, 4 runs (118 atoms): 83 to 121 s each on 16 vCPUs (AMD EPYC).", "rev-vdW-DF2 single point on a slab in our DFT code, with a search for lower electronic states, 4 runs (118 to 133 atoms): 56 to 1,408 s each on 16 vCPUs (AMD EPYC).", "a search for a fragment's poses with the learned potential PET-MAD (115 atoms): 945 s on 16 vCPUs (AMD EPYC).", "a search for a step's saddles with the learned potential PET-MAD, 3 runs (115 to 133 atoms): 3,678 to 5,487 s each on 16 vCPUs (AMD EPYC).", "a search for a fragment's poses among spectators with the learned potential PET-MAD (133 atoms): 1,324 s on 16 vCPUs (AMD EPYC).", "rev-vdW-DF2 search for a saddle and its ends in our DFT code, with the learned potential PET-MAD choosing the steps, 2 runs (133 atoms): 3,100 to 5,590 s each on 16 vCPUs (AMD EPYC).", "r²SCAN+rVV10 single point on a slab in our DFT code, with a search for lower electronic states, 2 runs (118 to 133 atoms): 341 to 675 s each on 16 vCPUs (AMD EPYC).", "optB88-vdW single point on a slab in our DFT code, with a search for lower electronic states, 2 runs (118 to 133 atoms): 131 to 182 s each on 16 vCPUs (AMD EPYC).", "RPBE single point on a slab in our DFT code, with a search for lower electronic states, 2 runs (118 to 133 atoms): 106 to 246 s each on 16 vCPUs (AMD EPYC, Intel Xeon).", "rev-vdW-DF2 force constants of an adsorbate by finite differences in our DFT code, 3 runs (133 atoms): 1,231 to 1,678 s each on 16 vCPUs (AMD EPYC)."]}